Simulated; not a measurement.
{"formula": "La4Ni2Pd5", "space_group": "P2/m", "property": "orbital make-up of the electronic states", "method": {"name": "r²SCAN, with Löwdin's projections of the states", "program": "our DFT code", "known_error": "In our tests on 61 crystals, our DFT code and VASP agreed within 0.05 eV on a centre and 1 point on a share nine times in ten, but another choice of orbitals often changes a share by 10 to 60% of itself, and typically moves a centre by 0.1 eV, or by 0.3 for an early metal's d and 0.7 for a metal's p."}, "notes": ["Our DFT code projects the states on free atoms' orbitals, made orthogonal by Löwdin's method, and our own script averages over energy, so counts and shares are approximate.", "A shell's centre is the mean energy of the middle 80% of its filled states, over all its element's atoms, and its marks are the means around their 10% and 90% points. Its count includes its share of the bonds, so a formally empty shell has one too.", "Energies are from the Fermi level, and states are counted down to −12 eV, or −17 for La 5d. A shell may have gaps between its marks, so its centre is a mean and needn't be a level. Weight in a distant band can pull a mark far out, and the centre too.", "Densities of states are of both spins, and are converged to about 5%, except beside narrow peaks and in dips. Those at the Fermi level are averaged over about 0.1 eV, so beside a steep edge they take in its tail.", "The rest of the states lies in shells that aren't named, such as most elements' outer s, or in no orbital, as between the atoms. Most metals' empty p shells aren't projected on, so their neighbours' counts and shares take in part of that weight.", "The d shell of La is wide enough to take in part of the neighbours' states, so its weight in the filled states and at the Fermi level can be too high.", "The f shell of La is empty in the free atom, so its count is mixed in from other states, and its weight in the filled states and at the Fermi level depends much on the projection."], "structure": {"cell": {"a": 7.06, "b": 4.012, "c": 8.364, "beta": 93.09}, "sites": [["La", "2m", 0.2508, 0, 0.6075], ["La", "2m", 0.2689, 0, 0.1287], ["Ni", "2n", 0.4211, 0.5, 0.3747], ["Pd", "1b", 0, 0.5, 0], ["Pd", "2n", 0.0509, 0.5, 0.3336], ["Pd", "2n", 0.3554, 0.5, 0.8645]], "relaxed_in": "r²SCAN", "starting_structure": "a calculated one from the Alexandria database"}, "values": {"filled_shells": {"La 5d": {"electrons_per_atom": 2.1, "centre_eV": -2.48, "lower_mark_eV": -4.2, "upper_mark_eV": -0.4}, "La 4f": {"electrons_per_atom": 0.2, "centre_eV": -2.18, "lower_mark_eV": -3.8, "upper_mark_eV": -0.4}, "Ni 3d": {"electrons_per_atom": 8.9, "centre_eV": -1.59, "lower_mark_eV": -2.8, "upper_mark_eV": -0.7}, "Pd 4d": {"electrons_per_atom": 9.3, "centre_eV": -3.13, "lower_mark_eV": -4.1, "upper_mark_eV": -1.9}}, "states_at_the_fermi_level_per_eV_per_atom": 0.54, "mean_states_per_eV_per_atom_in_ranges_from_the_fermi_level": {"−1.5 to 0 eV": 1.02, "−0.3 to 0 eV": 0.61, "0 to 0.3 eV": 0.55, "0 to 1.5 eV": 0.66}, "shares_at_the_fermi_level_percent": {"La 5d": 40, "Ni 3d": 18, "Pd 4d": 13, "La 4f": 4, "the rest": 25}, "states_at_the_fermi_level_per_eV_per_atom_of_its_element": {"La 5d": 0.59, "La 4f": 0.052, "Ni 3d": 0.54, "Pd 4d": 0.16}}, "ground_state": {"method": "r²SCAN", "program": "our DFT code", "energy_above_hull_meV_per_atom": 46, "magnetic_order": "none"}, "notes_on_the_results": {"notes": ["Within 1.5 eV of the Fermi level the density of states, per eV and atom and averaged over about 0.1 eV, is highest (1.98) at −1.35 eV. Within 1.5 eV of the Fermi level it is lowest (0.51) at +0.40 eV."]}, "run_times": {"this_property": ["Our DFT code, r²SCAN single point with density of states (11 atoms, 225 k-points, 1,280-point k-mesh for the density of states): 51 s on 16 vCPUs (AMD EPYC)."]}}